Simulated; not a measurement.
{"formula": "Ni14PtAu", "space_group": "Amm2", "property": "relaxed structure and formation energy", "method": {"name": "r²SCAN", "program": "dft", "known_error": "On magnetic metals in our tests, it missed measured formation enthalpies by 0.08 eV per atom and volumes by 2% on average. Its competing phases and elements may have used any of our builds. Put on one zero, their energies agreed within 0.13 meV per atom in nine of ten, but about one magnetic run in fifty ended in another state."}, "notes": ["A learned potential took the relaxation's first steps, and DFT finished it. No distortion of lower symmetry was looked for, except any that an order of spins or orbitals brings, so the crystal may be unstable against one.", "The values with spin–orbit coupling rest on a further run, with no atom moved and the spins started along c. All the others leave it out.", "The hull is built from a list of measured and predicted phases of these elements, in the same method. Most of those were relaxed by a learned potential and then loosely by DFT, which in a few left the potential's cell as it was.", "In our tests the cohesive energies of 22 transition metals missed by 0.4 eV per atom on average, and a compound carries its elements' errors in proportion.", "The states at the Fermi level are averaged over about 0.1 eV.", "A label such as Ni1 counts that element's sites, in the structure's order.", "The formation energy is relative to ferromagnetic fcc Ni, fcc Pt and fcc Au.", "Our list of phases has no other structure of this formula, so none was compared.", "r²SCAN can give a metal moments that are too large, or that the real one lacks, and can choose the wrong order."], "structure": {"cell": {"a": 8.228, "b": 5.132, "c": 8.696}, "sites": [["Ni", "2a", 0, 0, 0], ["Ni", "2a", 0, 0, 0.5005], ["Ni", "4c", 0.24, 0, 0.1653], ["Ni", "4c", 0.2435, 0, 0.6663], ["Ni", "4d", 0, 0.2488, 0.7493], ["Ni", "4e", 0.5, 0.2497, 0.587], ["Ni", "8f", 0.2375, 0.2483, 0.9208], ["Pt", "2b", 0.5, 0, 0.8379], ["Au", "2b", 0.5, 0, 0.3373]], "relaxed_in": "r²SCAN", "before_relaxation": {"source": "a calculated one from the Alexandria database", "space_group": "Amm2", "cell": {"a": 8.281, "b": 5.183, "c": 8.794}, "sites": [["Ni", "2a", 0, 0, 0], ["Ni", "2a", 0, 0, 0.5], ["Ni", "4c", 0.2402, 0, 0.1649], ["Ni", "4c", 0.2442, 0, 0.6662], ["Ni", "4d", 0, 0.2492, 0.7487], ["Ni", "4e", 0.5, 0.2497, 0.5875], ["Ni", "8f", 0.2373, 0.2473, 0.9206], ["Pt", "2b", 0.5, 0, 0.8379], ["Au", "2b", 0.5, 0, 0.3378]]}}, "values": {"formation_energy_eV_per_atom": 0.057, "energy_above_hull_meV_per_atom": 79, "cohesive_energy_eV_per_atom": 4.58, "band_gap_eV": 0.0, "states_at_fermi_level_per_eV_per_atom": 0.87, "unenhanced_sommerfeld_coefficient_mJ_per_K2_per_mol_of_atoms": 2.06, "density_g_per_cm3": 10.98, "volume_Å3_per_atom": 11.47, "magnetic_order": "ferromagnetic", "kind_of_order_is_decided_in_this_method": true, "net_moment_μB_per_formula_unit": 10.69, "formation_energy_with_spin_orbit_eV_per_atom": 0.051, "band_gap_with_spin_orbit_eV": 0.0, "states_at_fermi_level_with_spin_orbit_per_eV_per_atom": 0.9, "dimensions_of_bonding": 3, "is_polar": true, "nearest_neighbours_Å": {"Ni–Ni": 2.43, "Ni–Au": 2.52, "Ni–Pt": 2.52}, "neighbours": {"Ni1, Ni2 and Ni5": "12 Ni at 2.43 to 2.58 Å [anticuboctahedron]", "Ni3": "11 Ni at 2.44 to 2.59 Å and 1 Au at 2.61 Å [cuboctahedron]", "Ni4": "11 Ni at 2.47 to 2.57 Å and 1 Pt at 2.58 Å [cuboctahedron]", "Ni6": "2 Pt at 2.52 and 2.53 Å, 2 Au at 2.52 and 2.53 Å and 8 Ni at 2.56 to 2.60 Å [anticuboctahedron]", "Ni7": "10 Ni at 2.43 to 2.60 Å, 1 Pt at 2.61 Å and 1 Au at 2.62 Å [cuboctahedron]", "Pt": "10 Ni at 2.52 to 2.61 Å and 2 Au at 2.57 Å [anticuboctahedron]", "Au": "10 Ni at 2.52 to 2.62 Å and 2 Pt at 2.57 Å [anticuboctahedron]"}, "lowest_mixture_of_other_formulas": [{"formula": "Ni", "share_of_atoms": 0.688}, {"formula": "Ni3Pt", "space_group": "Pm-3m", "share_of_atoms": 0.25, "formation_energy_eV_per_atom": -0.09, "structure_is_from": "the Materials Project"}, {"formula": "Au", "share_of_atoms": 0.062}], "energy_above_that_mixture_meV_per_atom": 79}, "run_times": {"relaxation_and_ground_state": ["The learned potential PET-OMat, first guess at the structure, which DFT may not use (16 atoms): 9 s on 4 vCPUs (AMD EPYC).", "r²SCAN single point, 2 runs (16 atoms): 51 s (180 k-points, light settings) and 1.7 min (48 k-points, spin-polarised) on 4 vCPUs (Intel Xeon).", "r²SCAN single point, 15 runs (spin-polarised): from 12 s (16 atoms, 180 k-points, light settings) to 15 min (32 atoms, 600 k-points) on 16 vCPUs, summing to 29 min.", "r²SCAN relaxation, 4 runs: from 57 s (16 atoms, 240 k-points, 7 steps) to 4.6 min (16 atoms, 1,200 k-points, spin-polarised, 4 steps) on 16 vCPUs (Intel Xeon), summing to 12 min.", "r²SCAN single point (16 atoms, 180 k-points, spin-polarised, light settings): 2.8 min on 16 vCPUs (AMD EPYC).", "r²SCAN single point with band energies (16 atoms, 1,200 k-points, bands at 200 k-points, spin-polarised): 5.5 min on 16 vCPUs (Intel Xeon).", "r²SCAN single point with density of states (16 atoms, 108 k-points, 864-point k-mesh for the density of states, spin-polarised): 87 s on 16 vCPUs (Intel Xeon).", "r²SCAN+SOC single point with density of states (16 atoms, 108 k-points, 864-point k-mesh for the density of states): 4.0 min on 16 vCPUs (Intel Xeon).", "Together these used 15 vCPU-hours."]}}